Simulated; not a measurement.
{"formula": "Sr2LaSbO6", "space_group": "P2_1/c", "property": "Seebeck coefficient against doping and temperature", "of": {"carriers": "electrons"}, "method": {"name": "Boltzmann equation at a constant relaxation time, on HSE06's bands with spin–orbit coupling, as our own script fitted them to its levels and r²SCAN's", "program": "The DFT code and BoltzTraP2 26.3.1", "known_error": "In our only tests with gaps over 1 eV in r²SCAN, on three oxides and TiCoSb, whose gaps reach 2.2 eV, it fell short of all 14 measured coefficients, typically by a third. Our checks add no k-points between the lines that a note describes, so a value can occasionally be off by several times what they show, above all where many bands cross near an edge, as in a supercell."}, "notes": ["Each mass is that of one parabolic band with as many electrons and the same conductivity or Seebeck coefficient.", "The values without an axis are for grains of all orientations side by side. In so low a symmetry the axes are the conductivity's principal ones, which are found anew at each doping and temperature.", "While one sign of carrier conducts, the coefficient depends on how the relaxation time changes with energy, and not on its length. The second set of values has scattering in proportion to the density of states, which in doped crystals missed measurements by more, nearly always falling short, and sometimes had the wrong sign.", "Doping only moves the Fermi level in the static crystal's bands, which is crude at 10²¹ per cm³. Phonon drag and polarons are left out, and whether the crystal can be so doped or so heated isn't calculated.", "The remaining notes are on the crystal's structure and ground state.", "The gap in r²SCAN is typically 20 to 30% too narrow, by our tests."], "caution": "The crystal's structure or ground state is in some doubt; see the notes after the results.", "values": {"net_doping_per_cm3": [1e+18, 1e+19, 1e+20, 1e+21], "seebeck_coefficient_microvolt_per_K": {"300 K": [-467, -274, -115, -46], "600 K": [-583, -387, -207, -88], "900 K": [-658, -460, -271, -120]}, "seebeck_coefficient_with_scattering_by_density_of_states_microvolt_per_K": {"300 K": [-400, -210, -64, -14], "600 K": [-498, -302, -123, -28], "900 K": [-560, -363, -176, -48]}, "seebeck_coefficient_by_axis_microvolt_per_K": {"best conducting": {"300 K": [-465, -272, -114, -47], "600 K": [-582, -386, -206, -89], "900 K": [-657, -460, -271, -120]}, "second": {"300 K": [-467, -274, -115, -46], "600 K": [-582, -386, -206, -87], "900 K": [-657, -460, -271, -120]}, "third": {"300 K": [-469, -276, -116, -46], "600 K": [-585, -388, -208, -87], "900 K": [-659, -462, -272, -120]}}, "conductivity_over_relaxation_time_1e18_per_ohm_m_s": {"300 K": [0.048, 0.48, 4.7, 38], "600 K": [0.045, 0.45, 4.4, 37], "900 K": [0.042, 0.42, 4.1, 34]}, "conductivity_over_relaxation_time_by_axis_1e18_per_ohm_m_s": {"best conducting": {"300 K": [0.053, 0.53, 5.1, 42], "600 K": [0.05, 0.5, 4.8, 40], "900 K": [0.046, 0.45, 4.4, 38]}, "second": {"300 K": [0.047, 0.47, 4.6, 37], "600 K": [0.044, 0.44, 4.3, 35], "900 K": [0.041, 0.4, 4.0, 33]}, "third": {"300 K": [0.043, 0.44, 4.3, 36], "600 K": [0.042, 0.42, 4.1, 34], "900 K": [0.039, 0.39, 3.8, 32]}}, "fermi_level_above_the_conduction_band_bottom_eV": {"300 K": [-0.07, 0.0, 0.09, 0.31], "600 K": [-0.2, -0.08, 0.06, 0.29], "900 K": [-0.37, -0.19, 0.0, 0.27]}, "conductivity_mass_in_electron_masses": {"300 K": [0.59, 0.59, 0.6, 0.74], "600 K": [0.62, 0.62, 0.64, 0.77], "900 K": [0.68, 0.68, 0.69, 0.82]}, "seebeck_mass_in_electron_masses": {"300 K": [0.81, 0.83, 0.92, 1.6], "600 K": [1.0, 1.0, 1.1, 1.5], "900 K": [1.2, 1.2, 1.3, 1.5]}, "highest_power_factor_over_relaxation_time_1e10_W_per_m_K2_s": {"300 K": 8.7, "600 K": 29, "900 K": 50}, "doping_at_that_power_factor_per_cm3": {"300 K": 6e+20, "600 K": 8e+20, "900 K": 8e+20}, "seebeck_coefficient_at_that_power_factor_microvolt_per_K": {"300 K": -59, "600 K": -99, "900 K": -131}, "with_a_coefficient_of_at_least_100_microvolt_per_K": {"highest_power_factor_over_relaxation_time_1e10_W_per_m_K2_s": {"300 K": 6.4, "600 K": 29}, "doping_at_that_power_factor_per_cm3": {"300 K": 1e+20, "600 K": 7e+20}, "seebeck_coefficient_at_that_power_factor_microvolt_per_K": {"300 K": -101, "600 K": -101}}, "gap_of_these_bands_eV": 5.51}, "structure": {"cell": {"a": 5.907, "b": 6.055, "c": 10.266, "beta": 124.69}, "sites": [["Sr", "4e", 0.2618, 0.0444, 0.7492], ["La", "2a", 0, 0, 0], ["Sb", "2d", 0.5, 0, 0.5], ["O", "4e", 0.1792, 0.0369, 0.2742], ["O", "4e", 0.2745, 0.6859, 0.0463], ["O", "4e", 0.3758, 0.229, 0.0557]], "relaxed_in": "r²SCAN", "starting_structure": "a calculated one from the Materials Project"}, "ground_state": {"method": "r²SCAN", "program": "dft", "energy_above_hull_meV_per_atom": 0, "magnetic_order": "none"}, "notes_on_the_results": {"notes": ["The bands are r²SCAN's, corrected by a fit to HSE06's own levels at 38 k-points. Near the edges the fit misses a point that is left out of it by about 4 meV, on average.", "The bands have a gap of 5.51 eV, against a gap of 4.49 eV in r²SCAN with spin–orbit coupling. HSE06 places f bands only roughly, so these results would be unreliable if the narrow f bands of La lay near a band edge, which this calculation doesn't tell.", "Within 0.3 eV of their bottom, the conduction bands have minima at Γ (one valley), at Γ (one valley, 0.03 eV higher) and at the zone-boundary point k = (0.5, 0.5, −0.5) (one valley, shared by 2 bands, 0.16 eV higher). Here k is in the reciprocal axes of the conventional cell. Valleys with a barrier of under 15 meV between them count as one. Where two bands cross, the interpolation can make the crossing look like a valley.", "The sums count the calculated bands' states within 1.2 eV of the band edges, with BoltzTraP2's limit on the Fermi function's argument (fd._FD_XMAX) set to 60. For the second set, our script finds the mean squared velocity at each energy in bins of 0.005 meV, on up to eight randomly shifted k-meshes.", "BoltzTraP2 interpolated the bands from 1,279 k-points that symmetry leaves distinct, and misses further points near the edges by about 1 meV. The crystal's lattice planes lie up to 8.4 Å apart, so each k-point near a band edge was put on a line of 16 across the zone, at right angles to those planes. As a check, the sums were repeated with lines of half as many, and with a Fourier series that is smoother from one line to the next, each time with other random shifts. That changes the given tables of Seebeck coefficients and conductivities by 1% or less, with a coefficient's size taken as at least 86 μV/K and at most 500.", "The highest power factor is sought among the dopings of 10¹⁷ to 10²¹ per cm³ that give the coefficient the carriers' own sign, and leave the Fermi level within 0.5 eV of the gap. At 300 and 600 K its coefficient is under 100 μV/K in size, so the carriers' own conduction of heat would leave a poor thermoelectric.", "The remaining notes are on the crystal's structure and ground state.", "Learned potentials relaxed some other structures of this formula and put them higher, and DFT didn't calculate them, so one may still be lower."]}, "run_times": {"this_property": ["r²SCAN+SOC single point with band energies, 20 runs (20 atoms, 36 k-points): from 15 s (bands at 8 k-points) to 1.7 min (bands at 83 k-points) on 16 vCPUs, summing to 20 min.", "Gaussian-process model of a hybrid's correction to the bands, 3 runs: 1 to 2 s each on 4 vCPUs (Intel Xeon), summing to 5 s.", "HSE06+SOC single point with band energies, 3 runs (20 atoms, 18 k-points, light settings): from 2.0 min (bands at 9 k-points) to 2.2 min (bands at 12 k-points) on 32 vCPUs (AMD EPYC), summing to 6.4 min.", "BoltzTraP2, band interpolation and Boltzmann transport, 3 runs (20 atoms, 19 bands): from 21 s (650 irreducible k-points) to 24 s (1,279 irreducible k-points) on 4 vCPUs (AMD EPYC), summing to 68 s.", "BoltzTraP2, band interpolation and search for valleys (20 atoms, 19 bands, 208 irreducible k-points): 3 s on 4 vCPUs (AMD EPYC).", "Together these used 8.8 vCPU-hours."]}}